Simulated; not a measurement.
{"formula": "NaCdAs", "space_group": "Pnma", "property": "point defect", "of": {"defect": "Ho on Na's site"}, "method": {"name": "HSE06 supercell at one k-point, with the atoms held where r²SCAN left them after a search in PBEsol, and corrected for its size, with the 4f electrons of Ho held in the core, as many as Ho³⁺ has", "program": "VASP 6.6.1, with our DFT code for the band gap and the permittivities, and pydefect 0.10.1 for the correction", "known_error": "This sort of defect wasn't checked systematically, but donors' levels deeper than 0.1 eV were 0.3 eV from measured ones on average, and anion vacancies' 0.5 eV; any level at which the 4f shell of Ho gains or loses an electron is missing, and so is any charge that needs one; those tests had no host whose gap r²SCAN closes."}, "notes": ["Charges from +2 to 0 were calculated, in a supercell of 48 atoms whose images lie 11.1 Å apart. There, at one mean-value k-point, away from Γ, VASP relaxed eleven defect structures with PBEsol, and then, with r²SCAN, the best at each charge that the defect held. A relaxation stops, often at its first step in the second functional, once it is predicted to gain under 4 meV more in the first or 8 meV in the second, and that gain is counted. One that runs out of steps may have up to 50 meV left. The size correction (after Kumagai and Oba) uses a static permittivity of 22, from our DFT code's perturbation theory with r²SCAN. That functional gives this crystal a direct gap of only 0.09 eV, so the permittivity is a rough one, from a coarse k-mesh that avoids the points of high symmetry.", "A shallow level's depth isn't the hybrid's own, since the model takes its mass and permittivity from the study in r²SCAN."], "caution": "Some of these results are doubtful; see the notes after them.", "values": {"host_band_gap_eV": 0.23, "stable_charges": [2, 1, 0], "further_charges_may_be_stable": true, "transition_levels": [{"charges": "+2/+1", "above_valence_band_eV": 0.23, "below_conduction_band_eV": 0.0, "kind": "shallow donor"}, {"charges": "+1/0", "above_valence_band_eV": 0.23, "below_conduction_band_eV": 0.0, "kind": "shallow donor"}]}, "structure": {"cell": {"a": 7.549, "b": 4.461, "c": 8.071}, "sites": [["Na", "4c", 0.018, 0.25, 0.1741], ["Cd", "4c", 0.1507, 0.25, 0.5749], ["As", "4c", 0.2782, 0.25, 0.8912]], "relaxed_in": "r²SCAN", "starting_structure": "a measured one from the Crystallography Open Database"}, "ground_state": {"method": "r²SCAN", "program": "our DFT code", "energy_above_hull_meV_per_atom": 0, "magnetic_order": "none"}, "notes_on_the_results": {"notes": ["VASP then ran HSE06 on two of the defect's structures and on the perfect cell, with the atoms held. Those are the states that were stable in r²SCAN or might become so, and the hybrid hasn't tested any other charge. The valence-band top is the perfect cell's highest level, moved by r²SCAN's step from its k-point to the true top, and the gap of 0.2 eV is HSE06's by our DFT code.", "As the Fermi level rises through the gap, the defect's charge goes from +2 to +1, then 0. (+2/+1) is shallow: no deeper state of its electron was found, and a hydrogen-like model with a calculated band mass of 0.056 free-electron masses binds it by under 0.01 eV. (+1/0) is shallow: no deeper state of its electron was found, and a hydrogen-like model with a calculated band mass of 0.056 free-electron masses binds it by under 0.01 eV. No negative state was found to be stable in the gap.", "Counting from the valence-band top, the study from r²SCAN's energies, in the same gap, has (+2/+1) shallow, under 0.01 eV from the conduction-band bottom by a hydrogen-like model; (+1/0) shallow, under 0.01 eV from the conduction-band bottom by a hydrogen-like model.", "At a charge of +2, it has 5 As at 2.87 to 3.07 Å, 6 Cd at 3.35 to 3.54 Å and 2 Na at 3.72 to 3.76 Å, where Na had 5 As at 3.01 to 3.23 Å, 6 Cd at 3.27 to 3.45 Å and 2 Na at 3.60 Å.", "The 4f electrons of Ho are held in the core, so any band edge, level or trapping that they would bring is left out. No run was made at a negative charge, since the search stops where PBEsol shows no level of the defect's own for more electrons, so such a state isn't ruled out.", "With so narrow a gap in r²SCAN the bands are far from parabolic, so the band mass is rough, and so is a shallow level's depth. Only the nearest neighbours are listed, so longer bonds may be left out.", "The remaining notes are on the crystal's structure and ground state.", "Learned potentials relaxed some other structures of this formula and put them higher, and DFT didn't calculate them, so one may still be lower.", "In r²SCAN, a gap as narrow as this crystal's is often half the real one, or less."]}, "run_times": {"this_property": ["Our DFT code, r²SCAN single point (12 atoms, 45 k-points): 13 s on 4 vCPUs (AMD EPYC).", "Our DFT code, HSE06 single point (12 atoms, 54 k-points): 41 s on 16 vCPUs (AMD EPYC).", "Our DFT code, HSE06 single point with band energies, 2 runs (12 atoms, 54 k-points, bands at 4 k-points): 80 to 98 s each on 16 vCPUs (AMD EPYC).", "Our DFT code, r²SCAN single point with band energies (12 atoms, 72 k-points, bands at 4 k-points): 19 s on 4 vCPUs (Intel Xeon).", "Our DFT code, r²SCAN DFPT permittivity and Born charges with their ground state (12 atoms, 45 k-points): 3.4 min on 16 vCPUs (AMD EPYC).", "Our DFT code, r²SCAN DFPT Γ-point phonons with their ground state (12 atoms, 45 k-points): 11 min on 16 vCPUs (AMD EPYC).", "pydefect, finite-size charge corrections, 9 runs: 2 to 3 s each on 4 vCPUs, summing to 20 s.", "Its runs, timed or not, include those on the perfect crystal, and the semilocal search for the defect's structures."]}}